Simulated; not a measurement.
{"formula": "Cs3Y3PuSe8", "space_group": "R-3m", "property": "orbital make-up of the electronic states", "method": {"name": "r²SCAN+rVV10, with Löwdin's projections of the states", "program": "our DFT code", "known_error": "In our tests on 61 crystals, our DFT code and VASP agreed within 0.05 eV on a centre and 1 point on a share nine times in ten, but another choice of orbitals often changes a share by 10 to 60% of itself, and typically moves a centre by 0.1 eV, or by 0.3 for an early metal's d and 0.7 for a metal's p."}, "notes": ["Our DFT code projects the states on free atoms' orbitals, made orthogonal by Löwdin's method, and our own script averages over energy, so counts and shares are approximate.", "A shell's centre is the mean energy of the middle 80% of its filled states, over all its element's atoms, and its marks are the means around their 10% and 90% points. Its count includes its share of the bonds, so a formally empty shell has one too.", "Energies are from the valence-band top, and states are counted down to −12 eV, or −17 for Cs 5p, Y 4d, Pu 6d and Se 4p. A shell may have gaps between its marks, so its centre is a mean and needn't be a level. Weight in a distant band can pull a mark far out, and the centre too.", "In reality the 5f states of Pu are much changed by spin–orbit coupling and by correlation, which are left out, so their figures are only a rough guide.", "The shares of the highest filled and the lowest empty state are means over any states that are degenerate with them. Those within 0.3 eV can differ, since a flatter band nearby can outweigh that state.", "The rest of the states lies in shells that aren't named, such as most elements' outer s, or in no orbital, as between the atoms. Most metals' empty p shells aren't projected on, so their neighbours' counts and shares take in part of that weight.", "The empty d shell of Cs isn't projected on, so the other atoms' shares take in part of that weight.", "The d shells of Y and Pu are wide enough to take in part of the neighbours' states, so their weight in the filled states can be too high.", "These states are calculated without spin–orbit coupling, which would split Cs 5p and Se 4p.", "The remaining notes are on the crystal's structure and ground state.", "A partly filled 5f shell has several states in r²SCAN, and a calculation can end in one that is up to 0.1 eV per atom above the lowest, with another gap and another ranking of the magnetic orders.", "r²SCAN puts the filled 5f levels of plutonium too high and the empty ones too low, so the real gap may be much wider than r²SCAN's.", "r²SCAN+rVV10 can choose the wrong magnetic order, or give one to a crystal that really has none."], "caution": "The crystal's structure or ground state is in some doubt; see the notes after the results.", "structure": {"cell": {"a": 8.37, "c": 25.184}, "sites": [["Cs", "9d", 0.5, 0, 0.5], ["Y", "9e", 0.5, 0, 0], ["Pu", "3a", 0, 0, 0], ["Se", "6c", 0, 0, 0.2713], ["Se", "18h", 0.1654, 0.8346, 0.0607]], "relaxed_in": "r²SCAN+rVV10", "starting_structure": "a calculated one from the Alexandria database"}, "values": {"filled_shells": {"Cs 5p": {"electrons_per_atom": 6.0, "centre_eV": -8.34, "lower_mark_eV": -8.8, "upper_mark_eV": -8.1}, "Y 4d": {"electrons_per_atom": 1.7, "centre_eV": null, "lower_mark_eV": null, "upper_mark_eV": -1.2}, "Pu 6d": {"electrons_per_atom": 2.4, "centre_eV": null, "lower_mark_eV": null, "upper_mark_eV": -1.5}, "Pu 5f": {"electrons_per_atom": 5.1, "centre_eV": -1.38, "lower_mark_eV": -2.1, "upper_mark_eV": -0.6}, "Se 4p": {"electrons_per_atom": 4.8, "centre_eV": -1.7, "lower_mark_eV": -2.8, "upper_mark_eV": -0.7}}, "shares_within_0.3_eV_of_the_valence_band_top_percent": {"Se 4p": 62, "Pu 5f": 31, "Y 4d": 4, "Pu 6d": 1, "the rest": 2}, "shares_within_0.3_eV_of_the_conduction_band_bottom_percent": {"Pu 5f": 80, "Se 4p": 16, "Y 4d": 3, "the rest": 1}, "shares_of_the_highest_filled_state_percent": {"Se 4p": 61, "Pu 5f": 38, "the rest": 2}, "shares_of_the_lowest_empty_state_percent": {"Pu 5f": 87, "Se 4p": 9, "Y 4d": 3, "the rest": 1}}, "ground_state": {"method": "r²SCAN+rVV10", "program": "our DFT code", "energy_above_hull_meV_per_atom": 24, "magnetic_order": "antiferromagnetic", "kind_of_order_is_decided_in_this_method": false}, "notes_on_the_results": {"notes": ["Part of Y 4d lies far down, among the s bands, which pull its lower mark down to −10.7 eV, and can pull its centre too, which comes out at −2.71 eV, so neither is given as a value.", "Part of Pu 6d lies far down, among the s bands, which pull its lower mark down to −11.9 eV, and can pull its centre too, which comes out at −3.98 eV, so neither is given as a value.", "The highest energy at which Cs 5p holds most of the states is −8.05 eV, and the next band begins 4.60 eV above that.", "The remaining notes are on the crystal's structure and ground state.", "The ground state's moments on plutonium are the spins alone, without the orbital moments that spin–orbit coupling brings. The real moments on plutonium, and their order, may be quite different, or they may vanish.", "The magnetic order is undecided, since the lowest states are too close to rank with confidence.", "The ground state's band edges weren't searched for again with spin–orbit coupling, so its gap with that may be too wide."]}, "run_times": {"this_property": ["Our DFT code, r²SCAN+rVV10 single point with density of states (30 atoms, 4×4×4 k-mesh, 8×8×8 k-mesh for the density of states, spin-polarised): 11 min on 16 vCPUs (Intel Xeon)."]}}